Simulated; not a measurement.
{"material": "amorphous Ta₆₄Y₃₁Ti₅ oxide", "family": "amorphous high-κ oxides", "design": {"base": "Ta", "second": "Y", "second_percent": 31, "third": "Ti", "third_percent": 5, "fourth": null, "fourth_percent": 0, "nitrogen": 0}, "nominal_atomic_percent": {"O": 68.4, "Ta": 20.22, "Ti": 1.58, "Y": 9.79}, "method": "One cell of this glass, which learned potentials quenched from the melt and DFT then relaxed. One cell's values scatter about the glass's. Springs kept the hot anions from pairing. So fast a quench leaves more disorder than a real glass has, and the composition may really crystallise or unmix. VASP then calculated the cells in r²SCAN+rVV10 at one k-point, without spin. A learned potential proposes how the ions follow a strain or a field, and directions in which it slides are pinned. That can leave one cell's modulus a fifth too high. The moduli are Voigt's averages, an upper bound. Neighbours are counted within 1.32 times the cation's usual distance to its three nearest anions, and their means are over the cations. The mean bond length averages each kind of bond's median. The formation energy is from the elements' crystals and molecules, with no correction. The electrons' responses are plain r²SCAN's. The spectrum is of independent electrons on a finer mesh, with the empty bands raised by HSE06's shift. Tauc's line is fitted where α is 30,000 to 200,000 per cm, and no gap is given where it ends well below the cells' lowest transitions. The index is at 633 nm, from ε∞ in a finite field, with that spectrum's dispersion.", "check_against_measurements": {"summary": "Against measurements on dense films and bulk glasses of oxides and oxynitrides, this method's mean error, and its root-mean-square error in a change, were: density 1% low and 5% (45 cases); Young's modulus 18% low and 21% (29 cases); index 1% high and 3% (34 cases); dielectric constant κ 3% low and 37% (76 cases); Tauc gap 13% low and 23% (31 cases, and 1 with no value). Over amorphous materials of all sorts, they were 1% high and 2% for 50 bond lengths, and 1% high and 13% for 53 coordination numbers. No formation energy or thermal conductivity was compared.", "properties": {"density": {"bar": "met", "least_change_taken_as_resolved": "12%"}, "Young's modulus": {"bar": "missed, with an error in a change of 21% (23% among films), against a bar of 11% and 64% for predicting no change", "least_change_taken_as_resolved": "26%"}, "refractive index": {"bar": "missed, with an error in a change of 4.1% among films, against a bar of 3.5% and 19% for predicting no change", "least_change_taken_as_resolved": "7%"}, "dielectric constant κ": {"bar": "missed, with an error in a change of 37% (45% among films), against a bar of 15% and 90% for predicting no change", "least_change_taken_as_resolved": "57%"}, "Tauc gap": {"bar": "missed, with an error in a change of 23%, against a bar of 9% and 39% for predicting no change", "least_change_taken_as_resolved": "26%"}, "mean bond length": {"bar": "missed, with an error in a change of 2.7% among films, against a bar of 2% and 22% for predicting no change", "least_change_taken_as_resolved": "4%"}, "mean coordination number": {"bar": "missed, with an error in a change of 13% (15% among films), against a bar of 10% and 69% for predicting no change", "least_change_taken_as_resolved": "17%"}}}, "atoms_in_the_cell": {"O": 67, "Ta": 20, "Ti": 1, "Y": 10}, "density_g_per_cm3": 7.217, "youngs_modulus_gpa": 104.985, "mean_coordination": 6.065, "mean_bond_length_angstrom": 2.088, "formation_energy_ev_per_atom": -3.32, "static_dielectric_constant": 20.72, "refractive_index": 2.084, "tauc_gap_ev": 4.926, "bulk_modulus_gpa": 78.11, "shear_modulus_gpa": 41.139, "electronic_dielectric_constant": 4.186, "hse06_gap_between_levels_at_gamma_ev": 4.776, "failures": [], "structure_from_the_learned_potential": {"cubic_cell_side_angstrom": 10.982, "positions_angstrom": {"O": [[8.201, 6.961, 1.479], [4.027, 9.527, 9.845], [4.867, 9.626, 6.143], [2.063, 7.503, 6.753], [4.462, 5.627, 10.301], [4.181, 4.976, 2.179], [9.386, 3.723, 9.971], [4.361, 2.471, 7.017], [9.729, 7.136, 7.135], [10.852, 8.63, 0.326], [3.787, 10.142, 3.485], [10.909, 1.725, 0.444], [8.589, 1.935, 8.205], [5.962, 3.081, 9.361], [5.814, 8.418, 8.433], [8.043, 1.362, 10.781], [9.481, 2.805, 2.916], [0.867, 6.577, 2.71], [10.097, 10.745, 10.052], [2.769, 1.53, 9.561], [3.124, 7.606, 4.338], [4.101, 6.11, 7.86], [2.002, 4.36, 7.846], [1.421, 3.581, 2.666], [2.213, 5.248, 5.136], [6.551, 9.792, 1.316], [1.72, 6.712, 9.439], [10.602, 9.602, 6.972], [7.196, 5.743, 9.955], [10.303, 5.088, 1.286], [10.979, 7.826, 4.923], [6.588, 0.697, 6.322], [10.29, 5.086, 4.503], [0.104, 1.824, 8.371], [6.706, 5.93, 7.548], [4.679, 4.759, 5.344], [5.96, 2.428, 1.345], [5.141, 2.184, 4.125], [9.199, 9.922, 4.381], [8.104, 7.45, 4.676], [9.528, 4.248, 7.104], [1.25, 9.292, 8.955], [9.889, 6.561, 10.104], [2.553, 10.817, 7.531], [2.52, 1.571, 5.028], [7.062, 3.577, 6.298], [3.082, 1.435, 2.398], [7.073, 4.315, 3.591], [7.951, 9.295, 6.954], [5.343, 7.602, 2.726], [2.894, 7.324, 1.133], [6.386, 9.779, 3.905], [7.591, 1.194, 3.105], [1.734, 9.877, 5.113], [6.187, 0.026, 8.978], [0.596, 3.024, 6.077], [0.322, 0.875, 3.294], [1.135, 9.531, 2.556], [7.882, 4.088, 1.026], [7.816, 9.089, 10.005], [1.797, 10.849, 0.343], [5.625, 7.648, 10.882], [9.407, 10.51, 1.934], [9.346, 1.414, 5.401], [2.006, 4.383, 10.8], [5.066, 0.362, 0.194], [5.272, 7.212, 5.47]], "Ta": [[6.069, 9.512, 10.499], [5.76, 2.318, 5.893], [4.896, 8.791, 4.316], [10.703, 4.263, 2.932], [6.237, 1.739, 10.558], [9.713, 1.894, 9.891], [5.708, 6.621, 8.993], [1.364, 8.051, 3.657], [9.367, 0.714, 3.634], [10.906, 10.416, 0.757], [3.602, 6.255, 5.911], [2.744, 5.262, 9.31], [9.289, 8.386, 5.803], [2.12, 0.364, 3.731], [6.29, 10.065, 7.305], [4.507, 6.574, 1.298], [8.644, 5.673, 0.271], [9.982, 2.448, 6.853], [2.59, 10.576, 9.567], [1.465, 9.302, 6.952]], "Ti": [[7.48, 3.103, 2.447]], "Y": [[2.009, 2.291, 0.609], [2.244, 2.141, 7.33], [5.404, 0.507, 2.486], [7.714, 4.096, 8.419], [3.391, 3.643, 3.779], [7.938, 8.764, 2.652], [6.856, 5.615, 5.291], [0.808, 6.58, 0.467], [0.318, 5.439, 6.415], [9.795, 8.62, 9.175]]}}, "structure_relaxed_by_dft": {"cubic_cell_side_angstrom": 10.899, "positions_angstrom": {"O": [[8.276, 6.98, 1.41], [4.167, 9.423, 9.896], [4.853, 9.405, 6.042], [2.292, 7.478, 6.741], [4.411, 5.582, 10.243], [4.163, 4.892, 2.203], [9.302, 3.688, 9.943], [4.197, 2.606, 7.12], [9.535, 7.144, 7.102], [10.861, 8.591, 0.333], [3.738, 9.964, 3.408], [10.829, 1.69, 0.411], [8.429, 1.914, 8.127], [5.826, 3.087, 9.357], [5.822, 8.316, 8.313], [7.904, 1.374, 10.676], [9.41, 2.811, 2.875], [0.818, 6.364, 2.805], [10.034, 10.661, 9.969], [2.404, 1.669, 9.414], [3.185, 7.449, 4.279], [4.088, 5.923, 7.802], [1.801, 4.375, 7.801], [1.355, 3.533, 2.722], [2.232, 5.175, 5.117], [6.379, 10.058, 1.094], [1.759, 6.724, 9.399], [10.712, 9.464, 6.97], [7.185, 5.706, 9.846], [10.238, 5.0, 1.272], [0.058, 7.625, 4.993], [6.241, 0.824, 6.361], [9.892, 5.09, 4.522], [10.868, 1.798, 8.171], [6.643, 5.806, 7.447], [4.725, 4.527, 5.383], [5.905, 2.326, 1.347], [5.002, 2.108, 4.164], [9.276, 9.855, 4.284], [8.111, 7.5, 4.581], [9.409, 4.318, 7.132], [1.448, 9.343, 8.985], [9.949, 6.467, 9.997], [2.827, 10.766, 7.546], [2.351, 1.461, 5.022], [7.153, 3.459, 6.269], [3.069, 1.433, 2.473], [6.932, 4.201, 3.618], [7.888, 9.436, 6.768], [5.457, 7.543, 2.61], [2.905, 7.276, 1.263], [6.341, 9.751, 3.812], [7.51, 1.176, 3.074], [1.777, 9.713, 5.093], [6.14, 0.002, 9.007], [0.449, 3.097, 5.917], [0.342, 0.79, 2.995], [1.097, 9.342, 2.6], [7.732, 4.164, 1.056], [7.916, 8.852, 9.864], [1.843, 10.778, 0.423], [5.704, 7.49, 10.819], [9.247, 10.435, 1.847], [9.264, 1.339, 5.308], [1.969, 4.416, 10.791], [4.296, 0.884, 10.844], [5.357, 6.993, 5.29]], "Ta": [[6.181, 9.285, 10.312], [5.544, 2.561, 5.902], [4.919, 8.628, 4.215], [10.604, 4.331, 2.979], [5.995, 1.655, 10.433], [9.562, 1.824, 9.814], [5.682, 6.52, 8.895], [1.39, 7.889, 3.708], [9.307, 0.762, 3.511], [10.851, 10.397, 0.781], [3.688, 6.118, 5.857], [2.676, 5.202, 9.233], [9.275, 8.44, 5.747], [2.075, 0.249, 3.681], [6.198, 10.059, 7.195], [4.503, 6.456, 1.278], [8.648, 5.632, 0.219], [9.76, 2.489, 6.734], [2.814, 10.664, 9.632], [1.7, 9.259, 7.022]], "Ti": [[7.396, 3.068, 2.401]], "Y": [[2.039, 2.281, 0.629], [2.074, 2.149, 7.244], [5.276, 0.548, 2.558], [7.628, 4.017, 8.419], [3.299, 3.543, 3.751], [7.872, 8.752, 2.572], [7.204, 5.539, 5.267], [0.858, 6.535, 0.519], [0.234, 5.447, 6.37], [9.953, 8.533, 9.104]]}}, "run_times": ["melt and quench on the learned potential PET-MAD-S 1.6, 6 runs (98 to 102 atoms): 4,743 to 9,169 s each on 4 vCPUs (AMD EPYC, Intel Xeon).", "r²SCAN+rVV10 relaxation in VASP, 6 runs (98 to 102 atoms): 341 to 1,419 s each on 16 vCPUs (AMD EPYC, Intel Xeon).", "r²SCAN response to a field in VASP, 4 runs (98 to 102 atoms): 1,081 to 5,008 s each on 16 vCPUs (AMD EPYC, Intel Xeon).", "r²SCAN response to a field in VASP (again, by damped steps, as the Born charges had missed their sum rule), 2 runs (101 to 102 atoms): 3,210 to 3,548 s each on 16 vCPUs (AMD EPYC, Intel Xeon).", "r²SCAN+rVV10 force constants in VASP, 4 runs (98 to 102 atoms): 648 to 1,280 s each on 16 vCPUs (AMD EPYC, Intel Xeon).", "r²SCAN+rVV10 elastic constants in VASP, 6 runs (98 to 102 atoms): 966 to 1,428 s each on 16 vCPUs (AMD EPYC, Intel Xeon).", "HSE06 levels in VASP, 4 runs (98 to 102 atoms): 157 to 485 s each on 16 vCPUs (AMD EPYC, Intel Xeon).", "r²SCAN optical spectrum in VASP, 4 runs (98 to 102 atoms): 543 to 829 s each on 16 vCPUs (Intel Xeon)."]}